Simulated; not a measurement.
{"formula": "Lu4Zr3O12", "space_group": "P-1", "property": "relaxed structure and formation energy", "method": {"name": "r²SCAN", "program": "dft", "known_error": "On oxides and halides in our tests, it missed measured formation enthalpies by 0.07 eV per atom and volumes by 1% on average. Its competing phases and elements may have used one too. Put on one zero, their energies agreed within 0.13 meV per atom in nine of ten, but about one magnetic run in fifty ended in another state."}, "notes": ["A learned potential took the relaxation's first steps, and DFT finished it. No distortion of lower symmetry was looked for, except any that an order of spins or orbitals brings, so the crystal may be unstable against one.", "The hull is built from a list of measured and predicted phases of these elements, in the same method. Most of those were relaxed by a learned potential and then loosely by DFT, which in a few left the potential's cell as it was.", "In our tests the cohesive energies of 22 transition metals missed by 0.4 eV per atom on average, and a compound carries its elements' errors in proportion.", "A label such as Lu1 counts that element's sites, in the structure's order.", "The formation energy is relative to hcp Lu (ferromagnetic in r²SCAN, unlike the real metal; the moments lower that metal by about 25 meV per Lu atom), ω-Zr (lower in r²SCAN than its usual form) and O₂ molecules.", "The relaxed crystal is itself among the listed phases, one from the Materials Project.", "The gap in r²SCAN is typically 20 to 30% too narrow, by our tests."], "structure": {"cell": {"a": 6.267, "b": 6.287, "c": 6.432, "alpha": 99.78, "beta": 98.94, "gamma": 99.42}, "sites": [["Lu", "2i", 0.307, 0.1355, 0.6108], ["Lu", "2i", 0.3892, 0.6984, 0.865], ["Zr", "1a", 0, 0, 0], ["Zr", "2i", 0.1498, 0.6048, 0.3257], ["O", "2i", 0.0335, 0.6767, 0.8922], ["O", "2i", 0.0814, 0.9207, 0.3111], ["O", "2i", 0.1736, 0.4278, 0.5738], ["O", "2i", 0.3162, 0.0706, 0.9404], ["O", "2i", 0.4153, 0.5804, 0.1783], ["O", "2i", 0.416, 0.8132, 0.5683]], "relaxed_in": "r²SCAN", "before_relaxation": {"source": "a calculated one from the Materials Project", "space_group": "P-1", "cell": {"a": 6.25, "b": 6.259, "c": 6.367, "alpha": 99.64, "beta": 99.07, "gamma": 99.47}, "sites": [["Lu", "2i", 0.3095, 0.1366, 0.6097], ["Lu", "2i", 0.3915, 0.6979, 0.8645], ["Zr", "1a", 0, 0, 0], ["Zr", "2i", 0.1477, 0.606, 0.3225], ["O", "2i", 0.0396, 0.6764, 0.8978], ["O", "2i", 0.0831, 0.9246, 0.3137], ["O", "2i", 0.1745, 0.4268, 0.5736], ["O", "2i", 0.3172, 0.0737, 0.9397], ["O", "2i", 0.4162, 0.5786, 0.1782], ["O", "2i", 0.416, 0.8147, 0.5689]]}}, "values": {"formation_energy_eV_per_atom": -3.823, "energy_above_hull_meV_per_atom": 0, "cohesive_energy_eV_per_atom": 7.43, "band_gap_eV": 4.59, "gap_is_direct": false, "least_direct_gap_eV": 4.65, "density_g_per_cm3": 8.0, "volume_Å3_per_atom": 12.73, "magnetic_order": "none", "dimensions_of_bonding": 3, "is_polar": false, "nearest_neighbours_Å": {"Zr–O": 2.05, "Lu–O": 2.17}, "neighbours": {"Lu1 and Lu2": "7 O at 2.17 to 2.54 Å", "Zr1": "6 O (2 at 2.07, 2 at 2.09 and 2 at 2.15 Å) [ZrO₆ octahedron, angles 82 to 98°]", "Zr2": "7 O (6 at 2.05 to 2.21 and 1 at 2.90 Å)", "O1": "3 Zr (1 at 2.09, 1 at 2.10 and 1 at 2.90 Å) and 1 Lu at 2.25 Å", "O2 and O3": "2 Zr at 2.10 to 2.21 Å and 2 Lu at 2.17 to 2.54 Å", "O4, O5 and O6": "1 Zr at 2.05 to 2.17 Å and 3 Lu at 2.17 to 2.44 Å"}, "shortest_distances_of_other_pairs_Å": {"Lu–Zr": 3.43, "Zr–Zr": 3.43, "Lu–Lu": 3.5}, "lowest_mixture_of_other_formulas": [{"formula": "Lu2O3", "space_group": "Ia-3", "share_of_atoms": 0.526, "formation_energy_eV_per_atom": -3.86, "structure_is_from": "the Materials Project"}, {"formula": "ZrO2", "space_group": "P2_1/c", "share_of_atoms": 0.474, "formation_energy_eV_per_atom": -3.742, "structure_is_from": "the Materials Project"}], "energy_above_that_mixture_meV_per_atom": -18}, "notes_on_the_results": {"notes": ["Through its 7 O, each Lu shares edges with 5 Lu and 4 Zr, and corners with 1 Lu and 2 Zr. Through its 6 O, Zr1 shares edges with 4 Lu and 2 Zr, and corners with 4 Lu and 2 Zr (Zr–O–Zr 138°). Through its 7 O, Zr2 shares edges with 6 Lu and 3 Zr, and corners with 2 Lu and 1 Zr.", "Another structure of this formula, one built by analogy with a form of Y₄Zr₃O₁₂, in space group P1, lies 2 meV per atom above the crystal, which counts as a tie, and has nearly the same volume.", "No moments survive from a start with parallel spins.", "The band gap is indirect, from a point near k = (0.42, 0.13, 0.29) to the zone-boundary point k = (0.5, 0, 0). The least direct gap lies at a point near k = (0.36, −0.04, 0.11). Here k is in the reciprocal axes of the conventional cell."]}, "run_times": {"relaxation_and_ground_state": ["The learned potential PET-MAD, first guess at the structure, which DFT may not use (19 atoms): 16 s on 4 vCPUs (Intel Xeon).", "r²SCAN single point (19 atoms, 48 k-points, spin-polarised): 38 s on 4 vCPUs (Intel Xeon).", "r²SCAN single point (19 atoms, 180 k-points): 12 s on 16 vCPUs (AMD EPYC).", "r²SCAN relaxation (19 atoms, 48 k-points, 5 steps): 8 s on 16 vCPUs (AMD EPYC).", "r²SCAN single point with band energies, 2 runs (19 atoms, 48 k-points): 29 s (bands at 156 k-points) and 29 s (bands at 53 k-points) on 4 vCPUs.", "Together these used 13 vCPU-minutes."]}}